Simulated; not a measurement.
{"formula": "CaLaMnCrO6", "space_group": "Pc", "property": "relaxed structure and formation energy", "method": {"name": "r²SCAN+U (U = 1.7 eV on Mn and 1 eV on Cr)", "program": "dft", "known_error": "On oxides and halides with a U in our tests, it missed measured formation enthalpies by 0.03 eV per atom and volumes by 1% on average. Its competing phases and elements may have used one too. Put on one zero, their energies agreed within 0.13 meV per atom in nine of ten, but about one magnetic run in fifty ended in another state."}, "notes": ["A learned potential took the relaxation's first steps, and DFT finished it. No distortion of lower symmetry was looked for, except any that an order of spins or orbitals brings, so the crystal may be unstable against one.", "The hull is built from a list of measured and predicted phases of these elements, in the same method. Most of those were relaxed by a learned potential and then loosely by DFT, which in a few left the potential's cell as it was.", "The energies of the metals with a U, and of O₂, F₂ and Cl₂, each have a shift that is fitted to measured formation enthalpies.", "A label such as O1 counts that element's sites, in the structure's order.", "The formation energy is relative to fcc Ca, double hcp La, Mn's fitted energy, Cr's fitted energy and O₂'s fitted energy.", "Our list of phases has no other structure of this formula, so none was compared.", "The relaxed crystal is itself among the listed phases, one from the Materials Project.", "In our tests on oxides, the gap in r²SCAN with a U missed measured ones by 0.5 eV on average, and was about as often too wide as too narrow.", "r²SCAN+U can choose the wrong magnetic order, or give one to a crystal that really has none."], "values": {"formation_energy_eV_per_atom": -2.881, "energy_above_hull_meV_per_atom": 0, "band_gap_eV": 1.26, "gap_is_direct": false, "least_direct_gap_eV": 1.96, "density_g_per_cm3": 5.73, "volume_Å3_per_atom": 11.08, "magnetic_order": "ferrimagnetic", "kind_of_order_is_decided_in_this_method": true, "net_moment_μB_per_formula_unit": 0.0, "dimensions_of_bonding": 3, "is_polar": true, "nearest_neighbours_Å": {"Mn–O": 1.9, "Cr–O": 1.97, "Ca–O": 2.37, "La–O": 2.41}, "neighbours": {"Ca": "10 O at 2.37 to 3.05 Å [2 more O at 3.18 to 3.19 Å]", "La": "12 O at 2.41 to 3.08 Å [distorted LaO₁₂ cuboctahedron]", "Mn": "6 O at 1.90 Å [MnO₆ octahedron]", "Cr": "6 O (3 at 1.97 and 3 at 1.98 Å) [CrO₆ octahedron]", "O1 and O3": "1 Mn at 1.90 Å, 1 Cr at 1.97 Å (Mn–O–Cr 161 to 162°), 1 La at 2.43 Å and 2 Ca at 2.57 to 2.68 Å", "O2, O4 and O6": "1 Mn at 1.90 Å, 1 Cr at 1.98 Å (Mn–O–Cr 157 to 158°), 1 Ca at 2.37 to 2.40 Å and 2 La at 2.57 to 2.88 Å", "O5": "1 Mn at 1.90 Å, 1 Cr at 1.97 Å (Mn–O–Cr 161°), 2 La at 2.41 and 3.00 Å and 2 Ca at 2.47 and 2.97 Å"}, "shortest_distances_of_other_pairs_Å": {"Ca–Mn": 3.16, "Ca–Cr": 3.16, "La–Cr": 3.2, "La–Mn": 3.21, "Ca–La": 3.72, "Mn–Cr": 3.8}, "lowest_mixture_of_other_formulas": [{"formula": "LaCrO3", "space_group": "Pnma", "share_of_atoms": 0.5, "formation_energy_eV_per_atom": -3.199, "structure_is_from": "the Materials Project"}, {"formula": "Ca2Mn3O8", "space_group": "C2/m", "share_of_atoms": 0.325, "formation_energy_eV_per_atom": -2.432, "structure_is_from": "the Materials Project"}, {"formula": "Ca2MnO4", "space_group": "I4_1/acd", "share_of_atoms": 0.175, "formation_energy_eV_per_atom": -2.784, "structure_is_from": "the Materials Project"}], "energy_above_that_mixture_meV_per_atom": -4}, "structure": {"cell": {"a": 5.394, "b": 5.393, "c": 9.325, "beta": 125.25}, "sites": [["Ca", "2a", 0, 0.2159, 0], ["La", "2a", 0.4893, 0.2708, 0.4999], ["Mn", "2a", 0.2432, 0.2505, 0.7503], ["Cr", "2a", 0.7423, 0.2512, 0.2494], ["O", "2a", 0.0563, 0.0229, 0.281], ["O", "2a", 0.4163, 0.4718, 0.2129], ["O", "2a", 0.4834, 0.0313, 0.7189], ["O", "2a", 0.5579, 0.2579, 0.9945], ["O", "2a", 0.9393, 0.2373, 0.505], ["O", "2a", 1.0018, 0.4616, 0.7867]], "relaxed_in": "r²SCAN+U (U = 1.7 eV on Mn and 1 eV on Cr)", "before_relaxation": {"source": "a calculated one from the Alexandria database", "space_group": "Pc", "cell": {"a": 5.457, "b": 5.504, "c": 9.456, "beta": 125.17}, "sites": [["Ca", "2a", 0, 0.2059, 0], ["La", "2a", 0.4841, 0.2829, 0.5003], ["Mn", "2a", 0.2409, 0.2499, 0.7508], ["Cr", "2a", 0.7395, 0.2506, 0.2494], ["O", "2a", 0.0706, 0.0314, 0.2895], ["O", "2a", 0.4008, 0.4642, 0.2069], ["O", "2a", 0.4834, 0.0397, 0.712], ["O", "2a", 0.5679, 0.2662, 0.9953], ["O", "2a", 0.9232, 0.2295, 0.505], ["O", "2a", 0.997, 0.4552, 0.7927]]}}, "notes_on_the_results": {"notes": ["Through its 10 O, Ca shares faces with 5 La, 2 Mn and 2 Cr, edges with 1 La, 2 Mn and 2 Cr, and corners with 8 Ca. Through its 12 O, La shares faces with 5 Ca, 4 Mn and 4 Cr, an edge with 1 Ca, and corners with 12 La. Through its 6 O, Mn shares faces with 2 Ca and 4 La, edges with 2 Ca, and corners with 6 Cr. Through its 6 O, Cr shares faces with 2 Ca and 4 La, edges with 2 Ca, and corners with 6 Mn.", "Occupations of the d shells' natural orbitals, out of 1 for each spin, with U = 1 eV on Cr and 1.7 eV on Mn: Mn, majority 0.99 × 3, 0.46 × 2 and minority 0.32 × 2, 0.16, 0.15 × 2; Cr, majority 0.98 × 2, 0.97, 0.30 × 2 and minority 0.24 × 2, 0.12, 0.11 × 2.", "The band gap runs from the top of the valence bands at the zone-boundary point k = (0.5, 0.5, −0.5) in the spin of the negative moments to the bottom of the conduction bands at Γ in the other. The least direct gap within one spin lies at the zone-boundary point k = (0.5, 0.5, −0.5). Here k is in the reciprocal axes of the conventional cell."]}, "run_times": {"relaxation_and_ground_state": ["The learned potential PET-OMat, first guess at the structure, which DFT may not use (20 atoms): 9 s on 4 vCPUs (AMD EPYC).", "r²SCAN+U single point, 7 runs (20 atoms): from 17 s (36 k-points, light settings) to 37 s (48 k-points, spin-polarised, light settings) on 4 vCPUs (AMD EPYC), summing to 3.4 min.", "r²SCAN+U single point, 18 runs (spin-polarised): from 12 s (20 atoms, 36 k-points, light settings) to 44 s (20 atoms, 200 k-points) on 16 vCPUs (AMD EPYC), summing to 6.4 min.", "r²SCAN+U relaxation, 4 runs (spin-polarised): from 19 s (20 atoms, 36 k-points, 5 steps) to 84 s (40 atoms, 24 k-points, 6 steps) on 16 vCPUs (AMD EPYC), summing to 3.2 min.", "r²SCAN+U single point with band energies, 3 runs (20 atoms, 200 k-points, spin-polarised): from 46 s (bands at 10 k-points) to 60 s (bands at 98 k-points) on 16 vCPUs (AMD EPYC), summing to 2.6 min.", "Together these used 3.5 vCPU-hours."]}}